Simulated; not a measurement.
{"material": "Co₂Si on β-Ga₂O₃(010)", "family": "contacts to zinc oxide and gallium oxide", "design": {"semiconductor": "beta-Ga2O3", "face": "(010)", "contact": "Co2Si"}, "name": "Co₂Si on β-Ga₂O₃(010)", "semiconductor": "beta-Ga2O3", "semiconductor_face": "(010)", "contact": "Co2Si", "contact_structure": "Co₂Si type", "contact_space_group": "Pnma", "spin": "parallel moments", "terminating_element": null, "segregated_element": null, "method": "Periodic cells of alternating semiconductor and contact, each with two interfaces and its own orientation of the contact, which takes the strain. The learned potential PET-MAD chose each cell's endings and arrangement. The DFT code then relaxed all but the semiconductor's middle in r²SCAN (PAW, 480 eV). A barrier joins r²SCAN's Fermi level to the bulk's HSE06 band edges through the electrostatic potential in that middle. It and the interface energy are means of the cell's two interfaces. The interface energy is against the bulk semiconductor and the strained contact, whose strain energy is the learned potential's, at the chemical potentials given, which are in the middle of any range that is left free, and against the pure element for any added atoms. That with no reservoir has each cell at the potentials that favour it least, of those that the two crystals allow. A relaxation has settled once its forces are under 0.12 eV/Å and the next step promises under 0.03 eV, or once they are under 0.35 eV/Å and two steps have gained under 0.03 eV.", "check_against_measurements": {"summary": "This method failed its comparison with measurements on such contacts. Against published electron barriers of 28 contacts on ZnO and β-Ga₂O₃, it was 0.57 eV off (root mean square), and 0.28 eV too low on average. The difference between two contacts was 0.75 eV off, which is worse than the 0.25 eV of predicting none, as it makes barriers vary with the metal far more than measured ones do. Compounds and interface energies are unchecked. That comparison came before the search was made to favour stoichiometric faces, and a rerun of most of its cases was still worse than predicting none. The calculated gaps of ZnO and β-Ga₂O₃ are only 2.50 and 4.19 eV, against a measured 3.35 (as quoted in Allen's thesis, University of Canterbury, 2008) and 4.88 (as quoted by Mock et al., Physical Review B 96, 245205, 2017), so hole barriers are probably too low. So these values are this method's, and aren't known to be a real contact's.", "properties": {}}, "notes": ["every interface is clean and at 0 K; the search lets the outer 3 to 4 Å of each crystal mix, which for a reactive metal can take up most or all of the contact, as that may be only 11 Å thick", "the search is short and can miss the lowest arrangement, and the barriers have no image lowering or band bending", "the k-mesh is shifted to leave out the zone's centre, so states at a band's very edge aren't sampled; a negative barrier means that the Fermi level lies in the band, and its size is rough", "in choosing the cells, any more or less O than a stoichiometric face has was priced at whichever end of the semiconductor's range of chemical potentials favours it least", "the learned potential has no spin; in r²SCAN the moments were set parallel and no other order was tried, though the real crystal may be antiferromagnetic or nonmagnetic"], "caution": "Some of these results are doubtful; see the notes after them.", "electron_barrier_eV": 0.76, "hole_barrier_eV": 3.43, "hse06_band_gap_eV": 4.19, "interface_energy_J_per_m2": 1.78, "interface_energy_with_no_reservoir_J_per_m2": 2.16, "values_are": "means over the cells", "cells_without_a_result": 0, "barrier_standard_error_eV": 0.35, "barrier_standard_error_is": "from these cells' scatter", "chemical_potentials_against_the_elements_eV": {"Ga": -2.61, "O": -1.74, "Co": -0.25, "Si": -0.5}, "cells": [{"contact_face": "(001)", "contact_strains_percent": [1.1, -5.0], "area_angstrom2": 69.1, "formula": "Co54Ga60O90Si33", "electron_barrier_eV": 0.41, "hole_barrier_eV": 3.77, "interface_energy_J_per_m2": 1.72, "k_mesh": [6, 2, 1], "largest_force_eV_per_angstrom": 0.383, "relaxation_settled": false, "thickest_mixed_layer_angstrom": 1.2, "contact_atoms": 87, "contact_atoms_over_3.6_angstrom_from_the_semiconductors": 53, "structure_from_the_learned_potential": {"lattice_angstrom": [[5.808, 0.0, 0.0], [2.884, 11.902, 0.0], [-2.267, -1.73, 36.519]], "species": ["Co", "Co", "Co", "Co", "Co", "Co", "Co", "Co", "Si", "Si", "Si", "Si", "Co", "Co", "Co", "Co", "Co", "Co", "Co", "Si", "Si", "Si", "Si", "Ga", "O", "O", "Ga", "Ga", "O", "Ga", "O", "Si", "O", "O", "Ga", "O", "O", "O", "O", "O", "Ga", "Ga", "O", "Ga", "O", "O", "Ga", "Ga", "O", "O", "O", "O", "Ga", "Ga", "Ga", "Ga", "Ga", "Ga", "O", "O", "O", "O", "O", "O", "Ga", "Ga", "Ga", "Ga", "O", "O", "O", "O", "O", "O", "Ga", "Ga", "Ga", "Ga", "O", "O", "O", "O", "O", "O", "Ga", "Ga", "Ga", "Ga", "O", "O", "O", "O", "O", "O", "Ga", "Ga", "Ga", "Ga", "O", "O", "O", "O", "O", "O", "Ga", "Ga", "Ga", "Ga", "O", "O", "O", "O", "O", "O", "Ga", "Ga", "Ga", "Ga", "O", "O", "O", "O", "O", "O", "Ga", "Ga", "Ga", "Ga", "O", "O", "O", "O", "O", "O", "Ga", "Ga", "Ga", "Ga", "O", "O", "O", "O", "O", "O", "Ga", "Ga", "Ga", "O", "O", "Ga", "O", "O", "O", "O", "Ga", "Ga", "O", "O", "Ga", "Ga", "O", "O", "O", "O", "O", "O", "Ga", "Ga", "O", "Ga", "Ga", "O", "O", "O", "Si", "Si", "Si", "Si", "Co", "Co", "Co", "Co", "Co", "Co", "Co", "Si", "Si", "Si", "Si", "Co", "Co", "Co", "Co", "Co", "Co", "Co", "Co", "Si", "Si", "Si", "Si", "Co", "Co", "Co", "Co", "Co", "Co", "Co", "Co", "Si", "Si", "Si", "Si", "Co", "Co", "Co", "Co", "Co", "Co", "Co", "Co", "Si", "Si", "Si", "Si", "Co", "Co", "Co", "Co", "Co", "Co", "Co", "Co", "Si", "Si", "Si", "Si"], "cartesian_positions_angstrom": [[0.728, 2.772, -15.015], [4.341, 5.743, -14.976], [5.785, 11.72, -15.022], [2.14, 8.742, -14.951], [3.986, 10.215, -14.644], [4.689, 1.301, -14.63], [6.166, 7.23, -14.536], [2.538, 4.266, -14.425], [7.78, 11.03, -14.041], [6.381, 4.976, -13.82], [2.756, 2.02, -13.83], [4.177, 8.061, -13.777], [1.0, 0.631, -13.637], [4.663, 3.574, -13.507], [6.015, 9.617, -13.345], [2.528, 6.617, -13.261], [4.915, 6.151, -12.656], [2.63, 9.418, -12.615], [1.213, 2.927, -12.52], [5.194, 1.652, -12.458], [4.339, 10.829, -12.319], [6.66, 7.694, -12.228], [3.136, 4.336, -12.048], [6.867, 10.871, -11.647], [4.422, 0.751, -11.134], [1.676, 4.215, -10.986], [3.44, 6.568, -10.902], [5.795, 5.114, -10.872], [4.559, 11.639, -10.706], [1.472, 1.676, -10.646], [4.11, 3.948, -10.614], [2.656, 9.058, -10.476], [7.104, 7.988, -10.438], [3.994, 8.16, -10.097], [4.396, 1.199, -9.233], [2.758, 2.052, -9.208], [2.875, 5.934, -9.196], [6.067, 1.886, -9.175], [5.796, 5.918, -9.166], [2.692, 10.099, -9.174], [3.001, 4.057, -9.037], [4.414, 10.829, -9.027], [5.91, 9.831, -9.002], [5.721, 7.879, -8.986], [4.3, 0.116, -7.725], [1.572, 3.87, -7.67], [2.912, 6.995, -7.66], [5.798, 4.878, -7.64], [4.372, 11.883, -7.562], [7.162, 8.021, -7.599], [4.223, 3.923, -7.585], [4.51, 7.888, -7.506], [7.236, 10.063, -7.58], [1.354, 1.896, -7.552], [4.321, 10.809, -6.044], [4.341, 1.061, -6.099], [2.996, 4.069, -6.037], [5.729, 7.811, -6.024], [2.69, 9.991, -6.127], [5.941, 1.967, -6.087], [5.914, 9.85, -6.076], [2.759, 2.066, -6.11], [2.852, 5.986, -6.108], [5.867, 5.88, -6.104], [5.802, 4.873, -4.557], [2.89, 7.029, -4.557], [7.328, 10.013, -4.557], [1.364, 1.888, -4.557], [4.192, 3.996, -4.557], [4.5, 7.906, -4.557], [1.58, 3.888, -4.557], [7.111, 8.013, -4.557], [4.309, 0.045, -4.557], [4.382, 11.857, -4.557], [4.339, 10.824, -3.038], [4.352, 1.078, -3.038], [2.982, 4.062, -3.038], [5.709, 7.839, -3.038], [2.729, 9.947, -3.038], [5.962, 1.955, -3.038], [5.926, 9.839, -3.038], [2.766, 2.062, -3.038], [2.847, 5.996, -3.038], [5.844, 5.906, -3.038], [5.802, 4.873, -1.519], [2.89, 7.029, -1.519], [7.328, 10.013, -1.519], [1.364, 1.888, -1.519], [4.192, 3.996, -1.519], [4.5, 7.906, -1.519], [1.58, 3.888, -1.519], [7.111, 8.013, -1.519], [4.309, 0.045, -1.519], [4.382, 11.857, -1.519], [4.339, 10.824, 0.0], [4.352, 1.078, 0.0], [2.982, 4.062, 0.0], [5.709, 7.839, 0.0], [2.729, 9.947, 0.0], [5.962, 1.955, 0.0], [5.926, 9.839, 0.0], [2.766, 2.062, 0.0], [2.847, 5.996, 0.0], [5.844, 5.906, 0.0], [5.802, 4.873, 1.519], [2.89, 7.029, 1.519], [7.328, 10.013, 1.519], [1.364, 1.888, 1.519], [4.192, 3.996, 1.519], [4.5, 7.906, 1.519], [1.58, 3.888, 1.519], [7.111, 8.013, 1.519], [4.309, 0.045, 1.519], [4.382, 11.857, 1.519], [4.339, 10.824, 3.038], [4.352, 1.078, 3.038], [2.982, 4.062, 3.038], [5.709, 7.839, 3.038], [2.729, 9.947, 3.038], [5.962, 1.955, 3.038], [5.926, 9.839, 3.038], [2.766, 2.062, 3.038], [2.847, 5.996, 3.038], [5.844, 5.906, 3.038], [5.802, 4.873, 4.557], [2.89, 7.029, 4.557], [7.328, 10.013, 4.557], [1.364, 1.888, 4.557], [4.192, 3.996, 4.557], [4.5, 7.906, 4.557], [1.58, 3.888, 4.557], [7.111, 8.013, 4.557], [4.309, 0.045, 4.557], [4.382, 11.857, 4.557], [4.348, 10.816, 6.061], [4.34, 1.075, 6.076], [2.971, 4.071, 6.024], [5.72, 7.834, 6.032], [2.732, 9.948, 6.091], [5.954, 1.952, 6.088], [5.942, 9.84, 6.107], [2.75, 2.062, 6.106], [2.857, 6.011, 6.116], [5.845, 5.895, 6.107], [1.352, 1.823, 7.569], [7.34, 10.069, 7.582], [5.764, 4.849, 7.619], [4.528, 7.964, 7.583], [4.168, 3.942, 7.571], [2.928, 7.06, 7.635], [7.139, 8.022, 7.627], [1.547, 3.877, 7.624], [4.41, 11.794, 7.63], [4.29, 0.103, 7.657], [2.894, 4.134, 8.968], [5.8, 7.78, 9.004], [2.726, 10.011, 9.103], [5.97, 1.904, 9.102], [4.417, 10.666, 9.096], [4.297, 1.212, 9.143], [2.636, 2.01, 9.16], [5.792, 5.84, 9.167], [2.848, 6.062, 9.184], [6.08, 9.876, 9.19], [4.619, 8.071, 10.477], [3.904, 3.886, 10.519], [1.326, 1.56, 10.595], [7.436, 10.341, 10.641], [4.398, 11.504, 10.77], [5.522, 5.037, 10.856], [3.068, 6.892, 10.892], [4.343, 0.472, 10.889], [7.106, 7.724, 10.89], [1.428, 4.162, 10.984], [5.649, 7.738, 11.845], [2.882, 4.332, 11.907], [4.082, 10.634, 12.269], [4.862, 1.396, 12.28], [0.842, 2.761, 12.45], [7.956, 9.096, 12.479], [4.395, 5.94, 12.608], [5.585, 9.353, 13.342], [4.215, 3.316, 13.39], [2.049, 6.354, 13.432], [0.579, 0.428, 13.564], [2.346, 1.8, 13.725], [3.714, 7.841, 13.729], [5.933, 4.76, 13.75], [7.294, 10.805, 13.741], [2.105, 4.024, 14.404], [5.726, 6.996, 14.455], [4.262, 1.045, 14.481], [3.477, 9.994, 14.481], [5.341, 11.468, 14.851], [7.5, 8.484, 14.875], [6.086, 2.554, 14.923], [3.895, 5.509, 14.924], [1.953, 6.331, 15.722], [4.145, 3.362, 15.726], [0.526, 0.386, 15.811], [5.563, 9.304, 15.681], [6.032, 4.89, 16.036], [2.411, 1.913, 16.024], [7.469, 10.829, 16.014], [3.845, 7.846, 16.016], [2.551, 4.458, 16.898], [4.726, 1.496, 16.918], [3.989, 10.388, 16.888], [6.17, 7.435, 16.884], [0.827, 3.019, 17.22], [2.992, 0.031, 17.152], [2.258, 8.945, 17.168], [4.451, 5.986, 17.224], [2.503, 6.79, 18.004], [4.693, 3.83, 18.011], [1.075, 0.863, 18.007], [6.13, 9.779, 17.956], [6.502, 5.301, 18.456], [2.877, 2.357, 18.436], [7.943, 11.277, 18.396], [4.322, 8.273, 18.414], [2.643, 4.499, 19.241], [4.82, 1.534, 19.235], [4.062, 10.457, 19.207], [6.261, 7.446, 19.224], [0.73, 2.982, 19.562], [2.92, 0.011, 19.479], [2.187, 8.901, 19.484], [4.372, 5.944, 19.56], [2.019, 6.352, 20.432], [4.227, 3.401, 20.426], [0.598, 0.418, 20.393], [5.654, 9.332, 20.305], [5.936, 4.835, 20.82], [2.33, 1.872, 20.694], [7.389, 10.788, 20.609], [3.75, 7.812, 20.74]]}, "structure_relaxed_in_r2scan": {"lattice_angstrom": [[5.808, 0.0, 0.0], [2.884, 11.902, 0.0], [-2.264, -1.713, 36.576]], "species": ["Co", "Co", "Co", "Co", "Co", "Co", "Co", "Co", "Si", "Si", "Si", "Si", "Co", "Co", "Co", "Co", "Co", "Co", "Co", "Si", "Si", "Si", "Si", "Ga", "O", "O", "Ga", "Ga", "O", "Ga", "O", "Si", "O", "O", "Ga", "O", "O", "O", "O", "O", "Ga", "Ga", "O", "Ga", "O", "O", "Ga", "Ga", "O", "O", "O", "O", "Ga", "Ga", "Ga", "Ga", "Ga", "Ga", "O", "O", "O", "O", "O", "O", "Ga", "Ga", "Ga", "Ga", "O", "O", "O", "O", "O", "O", "Ga", "Ga", "Ga", "Ga", "O", "O", "O", "O", "O", "O", "Ga", "Ga", "Ga", "Ga", "O", "O", "O", "O", "O", "O", "Ga", "Ga", "Ga", "Ga", "O", "O", "O", "O", "O", "O", "Ga", "Ga", "Ga", "Ga", "O", "O", "O", "O", "O", "O", "Ga", "Ga", "Ga", "Ga", "O", "O", "O", "O", "O", "O", "Ga", "Ga", "Ga", "Ga", "O", "O", "O", "O", "O", "O", "Ga", "Ga", "Ga", "Ga", "O", "O", "O", "O", "O", "O", "Ga", "Ga", "Ga", "O", "O", "Ga", "O", "O", "O", "O", "Ga", "Ga", "O", "O", "Ga", "Ga", "O", "O", "O", "O", "O", "O", "Ga", "Ga", "O", "Ga", "Ga", "O", "O", "O", "Si", "Si", "Si", "Si", "Co", "Co", "Co", "Co", "Co", "Co", "Co", "Si", "Si", "Si", "Si", "Co", "Co", "Co", "Co", "Co", "Co", "Co", "Co", "Si", "Si", "Si", "Si", "Co", "Co", "Co", "Co", "Co", "Co", "Co", "Co", "Si", "Si", "Si", "Si", "Co", "Co", "Co", "Co", "Co", "Co", "Co", "Co", "Si", "Si", "Si", "Si", "Co", "Co", "Co", "Co", "Co", "Co", "Co", "Co", "Si", "Si", "Si", "Si"], "cartesian_positions_angstrom": [[0.746, 2.783, -15.017], [4.365, 5.755, -14.958], [5.81, 11.718, -15.03], [2.178, 8.738, -14.929], [4.01, 10.223, -14.65], [4.702, 1.31, -14.639], [6.203, 7.232, -14.564], [2.553, 4.276, -14.476], [7.807, 11.048, -14.047], [6.404, 4.969, -13.807], [2.773, 2.039, -13.837], [4.19, 8.046, -13.734], [1.028, 0.662, -13.598], [4.679, 3.583, -13.492], [6.031, 9.604, -13.397], [2.513, 6.603, -13.192], [4.948, 6.144, -12.651], [2.605, 9.411, -12.6], [1.239, 2.96, -12.52], [5.198, 1.679, -12.456], [4.332, 10.803, -12.344], [6.62, 7.705, -12.222], [3.165, 4.334, -12.068], [6.842, 10.881, -11.713], [4.406, 0.763, -11.14], [1.7, 4.193, -10.904], [3.433, 6.579, -10.95], [5.813, 5.108, -10.865], [4.577, 11.634, -10.684], [1.498, 1.664, -10.686], [4.139, 3.96, -10.593], [2.643, 9.064, -10.487], [7.052, 8.039, -10.404], [3.963, 8.146, -10.047], [4.399, 1.202, -9.265], [2.756, 2.052, -9.17], [2.868, 5.938, -9.188], [6.07, 1.883, -9.174], [5.798, 5.936, -9.136], [2.674, 10.09, -9.151], [2.974, 4.061, -9.087], [4.386, 10.845, -9.036], [5.849, 9.814, -8.884], [5.684, 7.881, -8.993], [4.306, 0.121, -7.722], [1.567, 3.877, -7.636], [2.897, 6.979, -7.674], [5.786, 4.885, -7.646], [4.364, 11.887, -7.549], [7.15, 8.015, -7.553], [4.206, 3.94, -7.586], [4.493, 7.862, -7.476], [7.234, 10.064, -7.588], [1.35, 1.901, -7.58], [4.327, 10.81, -6.059], [4.344, 1.065, -6.121], [2.996, 4.069, -6.073], [5.736, 7.808, -6.049], [2.687, 10.006, -6.106], [5.948, 1.958, -6.07], [5.918, 9.853, -6.028], [2.758, 2.064, -6.078], [2.842, 5.985, -6.09], [5.858, 5.875, -6.084], [5.802, 4.873, -4.557], [2.89, 7.029, -4.557], [7.328, 10.013, -4.557], [1.364, 1.888, -4.557], [4.192, 3.996, -4.557], [4.5, 7.906, -4.557], [1.58, 3.888, -4.557], [7.111, 8.013, -4.557], [4.309, 0.045, -4.557], [4.382, 11.857, -4.557], [4.339, 10.824, -3.038], [4.352, 1.078, -3.038], [2.982, 4.062, -3.038], [5.709, 7.839, -3.038], [2.729, 9.947, -3.038], [5.962, 1.955, -3.038], [5.926, 9.839, -3.038], [2.766, 2.062, -3.038], [2.847, 5.996, -3.038], [5.844, 5.906, -3.038], [5.802, 4.873, -1.519], [2.89, 7.029, -1.519], [7.328, 10.013, -1.519], [1.364, 1.888, -1.519], [4.192, 3.996, -1.519], [4.5, 7.906, -1.519], [1.58, 3.888, -1.519], [7.111, 8.013, -1.519], [4.309, 0.045, -1.519], [4.382, 11.857, -1.519], [4.339, 10.824, 0.0], [4.352, 1.078, 0.0], [2.982, 4.062, 0.0], [5.709, 7.839, 0.0], [2.729, 9.947, 0.0], [5.962, 1.955, 0.0], [5.926, 9.839, 0.0], [2.766, 2.062, 0.0], [2.847, 5.996, 0.0], [5.844, 5.906, 0.0], [5.802, 4.873, 1.519], [2.89, 7.029, 1.519], [7.328, 10.013, 1.519], [1.364, 1.888, 1.519], [4.192, 3.996, 1.519], [4.5, 7.906, 1.519], [1.58, 3.888, 1.519], [7.111, 8.013, 1.519], [4.309, 0.045, 1.519], [4.382, 11.857, 1.519], [4.339, 10.824, 3.038], [4.352, 1.078, 3.038], [2.982, 4.062, 3.038], [5.709, 7.839, 3.038], [2.729, 9.947, 3.038], [5.962, 1.955, 3.038], [5.926, 9.839, 3.038], [2.766, 2.062, 3.038], [2.847, 5.996, 3.038], [5.844, 5.906, 3.038], [5.802, 4.873, 4.557], [2.89, 7.029, 4.557], [7.328, 10.013, 4.557], [1.364, 1.888, 4.557], [4.192, 3.996, 4.557], [4.5, 7.906, 4.557], [1.58, 3.888, 4.557], [7.111, 8.013, 4.557], [4.309, 0.045, 4.557], [4.382, 11.857, 4.557], [4.339, 10.816, 6.08], [4.335, 1.067, 6.101], [2.961, 4.061, 6.049], [5.721, 7.827, 6.063], [2.715, 9.966, 6.071], [5.956, 1.929, 6.069], [5.934, 9.846, 6.067], [2.741, 2.043, 6.06], [2.854, 6.002, 6.088], [5.832, 5.883, 6.086], [1.341, 1.811, 7.589], [7.321, 10.058, 7.597], [5.745, 4.811, 7.599], [4.514, 7.941, 7.56], [4.146, 3.914, 7.549], [2.916, 7.037, 7.637], [7.122, 7.999, 7.566], [1.544, 3.864, 7.576], [4.391, 11.782, 7.634], [4.283, 0.103, 7.665], [2.873, 4.108, 8.994], [5.786, 7.731, 9.017], [2.698, 9.992, 9.079], [5.963, 1.912, 9.093], [4.385, 10.632, 9.116], [4.297, 1.208, 9.182], [2.638, 2.022, 9.123], [5.719, 5.796, 9.106], [2.821, 6.02, 9.145], [6.046, 9.844, 9.14], [4.486, 8.063, 10.419], [3.918, 3.895, 10.515], [1.336, 1.566, 10.614], [7.386, 10.25, 10.669], [4.404, 11.531, 10.73], [5.524, 5.03, 10.835], [2.972, 6.886, 10.88], [4.308, 0.503, 10.911], [6.925, 7.565, 10.646], [1.463, 4.167, 10.912], [5.596, 7.755, 11.767], [2.876, 4.345, 11.933], [4.098, 10.712, 12.281], [4.859, 1.413, 12.288], [0.837, 2.783, 12.45], [8.071, 9.21, 12.576], [4.428, 5.963, 12.589], [5.616, 9.382, 13.25], [4.219, 3.321, 13.362], [2.02, 6.423, 13.27], [0.608, 0.465, 13.567], [2.364, 1.842, 13.716], [3.744, 7.815, 13.797], [5.93, 4.744, 13.731], [7.331, 10.86, 13.784], [2.11, 4.071, 14.409], [5.785, 6.996, 14.466], [4.273, 1.084, 14.514], [3.553, 10.018, 14.573], [5.371, 11.505, 14.869], [7.549, 8.53, 14.889], [6.103, 2.573, 14.929], [3.929, 5.523, 14.929], [1.992, 6.347, 15.678], [4.153, 3.372, 15.705], [0.534, 0.4, 15.824], [5.583, 9.3, 15.638], [6.075, 4.908, 16.046], [2.422, 1.921, 16.033], [7.476, 10.862, 16.048], [3.866, 7.858, 16.056], [2.582, 4.469, 16.894], [4.752, 1.53, 16.927], [4.039, 10.413, 16.915], [6.22, 7.453, 16.887], [0.847, 3.044, 17.244], [3.02, 0.073, 17.214], [2.291, 8.978, 17.2], [4.482, 6.003, 17.238], [2.527, 6.804, 18.066], [4.706, 3.848, 18.064], [1.085, 0.884, 18.068], [6.155, 9.79, 18.006], [6.52, 5.318, 18.445], [2.889, 2.373, 18.44], [7.96, 11.29, 18.413], [4.339, 8.291, 18.425], [2.66, 4.53, 19.264], [4.839, 1.564, 19.264], [4.088, 10.479, 19.244], [6.28, 7.464, 19.257], [0.76, 3.007, 19.618], [2.946, 0.031, 19.551], [2.213, 8.915, 19.547], [4.408, 5.95, 19.616], [2.04, 6.37, 20.486], [4.235, 3.422, 20.464], [0.603, 0.437, 20.439], [5.67, 9.35, 20.345], [5.963, 4.84, 20.887], [2.337, 1.889, 20.764], [7.403, 10.799, 20.694], [3.786, 7.819, 20.782]]}}, {"contact_face": "(001)", "contact_strains_percent": [1.1, -4.9], "area_angstrom2": 69.1, "formula": "Co70Ga60O90Si42", "electron_barrier_eV": 1.11, "hole_barrier_eV": 3.08, "interface_energy_J_per_m2": 1.84, "rough_electron_barriers_at_the_semiconductors_upper_and_lower_faces_from_the_field_in_its_middle_eV": [1.26, 0.96], "k_mesh": [6, 2, 1], "largest_force_eV_per_angstrom": 0.437, "relaxation_settled": false, "thickest_mixed_layer_angstrom": 0.0, "contact_atoms": 112, "contact_atoms_over_3.6_angstrom_from_the_semiconductors": 81, "structure_from_the_learned_potential": {"lattice_angstrom": [[5.808, 0.0, 0.0], [2.884, 11.902, 0.0], [-2.31, -0.013, 40.423]], "species": ["Co", "Co", "Co", "Co", "Co", "Co", "Co", "Co", "Si", "Si", "Si", "Si", "Co", "Co", "Co", "Co", "Co", "Co", "Si", "Si", "Si", "Si", "Si", "O", "O", "Ga", "O", "Ga", "Ga", "Ga", "O", "O", "O", "O", "O", "O", "Ga", "O", "O", "O", "Ga", "Ga", "Ga", "O", "O", "Ga", "O", "O", "Ga", "Ga", "O", "Ga", "O", "Ga", "Ga", "Ga", "Ga", "O", "O", "O", "O", "O", "O", "Ga", "Ga", "Ga", "Ga", "O", "O", "O", "O", "O", "O", "Ga", "Ga", "Ga", "Ga", "O", "O", "O", "O", "O", "O", "Ga", "Ga", "Ga", "Ga", "O", "O", "O", "O", "O", "O", "Ga", "Ga", "Ga", "Ga", "O", "O", "O", "O", "O", "O", "Ga", "Ga", "Ga", "Ga", "O", "O", "O", "O", "O", "O", "Ga", "Ga", "Ga", "Ga", "O", "O", "O", "O", "O", "O", "Ga", "Ga", "Ga", "Ga", "O", "O", "O", "O", "O", "O", "Ga", "Ga", "Ga", "Ga", "O", "O", "O", "O", "O", "O", "Ga", "O", "Ga", "O", "Ga", "Ga", "O", "O", "O", "O", "Ga", "O", "Ga", "O", "O", "O", "Ga", "Ga", "O", "O", "O", "Ga", "Ga", "O", "O", "O", "O", "O", "Ga", "Ga", "Si", "Si", "Si", "Si", "Co", "Co", "Si", "Co", "Co", "Co", "Co", "Co", "Co", "Si", "Si", "Si", "Si", "Co", "Co", "Co", "Co", "Co", "Co", "Co", "Co", "Si", "Si", "Si", "Si", "Co", "Co", "Co", "Co", "Co", "Co", "Co", "Co", "Si", "Si", "Si", "Si", "Co", "Co", "Co", "Co", "Co", "Co", "Co", "Co", "Si", "Si", "Si", "Si", "Co", "Co", "Co", "Co", "Co", "Co", "Co", "Co", "Si", "Si", "Si", "Si", "Co", "Co", "Co", "Co", "Co", "Co", "Co", "Co", "Si", "Si", "Si", "Si", "Co", "Co", "Co", "Co", "Co", "Co", "Co", "Co", "Si", "Si", "Si", "Si"], "cartesian_positions_angstrom": [[6.838, 10.792, -15.204], [6.083, 1.819, -15.184], [4.652, 7.781, -15.104], [2.489, 4.806, -15.124], [6.461, 6.329, -14.805], [2.125, 0.389, -14.753], [4.282, 3.326, -14.728], [2.826, 9.27, -14.684], [3.03, 11.486, -14.042], [4.481, 5.536, -14.025], [2.368, 2.609, -13.974], [6.685, 8.452, -13.906], [6.375, 3.936, -13.831], [5.008, 9.948, -13.809], [4.175, 1.021, -13.526], [2.814, 6.916, -13.512], [7.231, 10.451, -12.825], [0.819, 1.522, -12.802], [6.983, 5.731, -12.764], [3.999, 8.509, -12.598], [4.872, 2.918, -12.509], [5.297, 11.646, -12.396], [8.468, 11.87, -11.597], [4.557, 3.726, -11.094], [4.13, 8.206, -10.982], [2.706, 6.878, -10.98], [4.231, 11.323, -10.91], [5.911, 5.029, -10.799], [1.346, 2.208, -10.631], [7.251, 9.723, -10.61], [1.657, 4.029, -10.445], [7.016, 7.865, -10.447], [4.569, 0.192, -10.363], [2.956, 6.047, -9.279], [2.767, 2.121, -9.15], [5.706, 5.858, -9.159], [4.286, 10.644, -9.145], [5.908, 9.787, -9.13], [2.663, 9.843, -9.075], [6.034, 2.091, -9.045], [5.827, 7.763, -9.012], [2.833, 4.157, -9.009], [4.4, 1.295, -8.969], [4.364, 11.81, -7.693], [4.148, 3.958, -7.637], [2.92, 7.051, -7.691], [4.524, 7.926, -7.634], [4.291, 0.1, -7.568], [5.752, 4.84, -7.614], [7.303, 10.06, -7.569], [7.124, 7.979, -7.547], [1.411, 1.856, -7.571], [1.565, 3.934, -7.53], [4.336, 10.84, -6.095], [4.359, 1.097, -6.033], [2.958, 4.101, -6.039], [5.717, 7.824, -6.048], [2.729, 9.955, -6.086], [5.974, 1.963, -6.086], [5.92, 9.843, -6.105], [2.764, 2.069, -6.099], [2.876, 6.03, -6.131], [5.821, 5.886, -6.101], [5.802, 4.873, -4.557], [2.89, 7.029, -4.557], [7.328, 10.013, -4.557], [1.364, 1.888, -4.557], [4.192, 3.996, -4.557], [4.5, 7.906, -4.557], [1.58, 3.888, -4.557], [7.111, 8.013, -4.557], [4.309, 0.045, -4.557], [4.382, 11.857, -4.557], [4.339, 10.824, -3.038], [4.352, 1.078, -3.038], [2.982, 4.062, -3.038], [5.709, 7.839, -3.038], [2.729, 9.947, -3.038], [5.962, 1.955, -3.038], [5.926, 9.839, -3.038], [2.766, 2.062, -3.038], [2.847, 5.996, -3.038], [5.844, 5.906, -3.038], [5.802, 4.873, -1.519], [2.89, 7.029, -1.519], [7.328, 10.013, -1.519], [1.364, 1.888, -1.519], [4.192, 3.996, -1.519], [4.5, 7.906, -1.519], [1.58, 3.888, -1.519], [7.111, 8.013, -1.519], [4.309, 0.045, -1.519], [4.382, 11.857, -1.519], [4.339, 10.824, 0.0], [4.352, 1.078, 0.0], [2.982, 4.062, 0.0], [5.709, 7.839, 0.0], [2.729, 9.947, 0.0], [5.962, 1.955, 0.0], [5.926, 9.839, 0.0], [2.766, 2.062, 0.0], [2.847, 5.996, 0.0], [5.844, 5.906, 0.0], [5.802, 4.873, 1.519], [2.89, 7.029, 1.519], [7.328, 10.013, 1.519], [1.364, 1.888, 1.519], [4.192, 3.996, 1.519], [4.5, 7.906, 1.519], [1.58, 3.888, 1.519], [7.111, 8.013, 1.519], [4.309, 0.045, 1.519], [4.382, 11.857, 1.519], [4.339, 10.824, 3.038], [4.352, 1.078, 3.038], [2.982, 4.062, 3.038], [5.709, 7.839, 3.038], [2.729, 9.947, 3.038], [5.962, 1.955, 3.038], [5.926, 9.839, 3.038], [2.766, 2.062, 3.038], [2.847, 5.996, 3.038], [5.844, 5.906, 3.038], [5.802, 4.873, 4.557], [2.89, 7.029, 4.557], [7.328, 10.013, 4.557], [1.364, 1.888, 4.557], [4.192, 3.996, 4.557], [4.5, 7.906, 4.557], [1.58, 3.888, 4.557], [7.111, 8.013, 4.557], [4.309, 0.045, 4.557], [4.382, 11.857, 4.557], [4.336, 10.796, 6.01], [4.354, 1.064, 6.1], [2.999, 4.075, 6.085], [5.717, 7.794, 6.064], [2.73, 9.926, 6.064], [5.958, 1.967, 6.098], [5.923, 9.824, 6.088], [2.774, 2.066, 6.115], [2.872, 6.005, 6.112], [5.846, 5.871, 6.108], [7.299, 9.992, 7.537], [7.105, 7.965, 7.563], [1.375, 1.887, 7.583], [4.416, 11.838, 7.522], [5.826, 4.837, 7.635], [2.904, 7.03, 7.649], [4.204, 3.983, 7.636], [4.504, 7.937, 7.625], [1.611, 3.881, 7.662], [4.348, 0.053, 7.663], [4.364, 10.59, 8.851], [2.74, 9.779, 8.98], [5.751, 7.788, 9.098], [5.974, 9.761, 9.11], [5.79, 5.899, 9.146], [6.01, 1.984, 9.177], [3.068, 4.111, 9.18], [4.403, 1.094, 9.197], [2.894, 6.037, 9.224], [2.818, 2.096, 9.202], [4.188, 11.717, 10.257], [7.505, 9.803, 10.554], [1.496, 1.904, 10.594], [6.991, 7.929, 10.592], [7.019, 11.867, 10.64], [4.307, 3.977, 10.688], [1.639, 4.032, 10.706], [4.347, 8.002, 10.746], [5.739, 5.113, 10.826], [2.734, 6.926, 10.86], [3.996, 11.234, 11.771], [2.148, 4.835, 12.216], [6.745, 11.737, 12.303], [4.283, 8.548, 12.343], [6.479, 6.575, 12.519], [4.136, 3.898, 12.675], [5.896, 2.386, 12.776], [2.535, 10.014, 12.76], [1.903, 1.042, 12.875], [5.11, 10.351, 13.438], [2.817, 7.295, 13.464], [6.424, 4.367, 13.738], [4.201, 1.435, 13.78], [4.727, 5.838, 13.802], [2.535, 2.924, 13.974], [6.931, 8.7, 13.92], [3.268, 11.765, 14.087], [4.963, 7.982, 14.528], [2.81, 5.052, 14.678], [7.105, 10.952, 14.756], [0.619, 2.016, 14.882], [3.16, 9.461, 15.08], [6.777, 6.503, 15.075], [4.582, 3.524, 15.156], [2.419, 0.505, 15.228], [6.533, 4.34, 16.002], [2.908, 7.306, 15.862], [5.078, 10.26, 15.925], [4.365, 1.351, 16.048], [4.643, 5.872, 16.185], [6.808, 8.822, 16.208], [3.163, 11.78, 16.319], [2.462, 2.884, 16.29], [2.317, 5.461, 17.103], [4.477, 8.395, 17.075], [6.642, 11.362, 17.173], [5.928, 2.49, 17.206], [6.213, 6.963, 17.395], [2.576, 9.898, 17.406], [1.857, 1.019, 17.462], [4.041, 4.022, 17.428], [5.984, 4.83, 18.235], [2.341, 7.77, 18.2], [4.502, 10.734, 18.235], [3.795, 1.839, 18.267], [4.16, 6.299, 18.629], [6.33, 9.256, 18.642], [5.614, 0.344, 18.688], [1.98, 3.331, 18.677], [2.222, 5.49, 19.447], [4.384, 8.456, 19.424], [6.558, 11.419, 19.478], [5.858, 2.501, 19.512], [6.296, 6.933, 19.737], [2.65, 9.894, 19.742], [1.95, 0.972, 19.766], [4.126, 3.959, 19.742], [6.454, 4.383, 20.652], [2.819, 7.347, 20.631], [4.98, 10.306, 20.638], [4.27, 1.385, 20.662], [4.717, 5.829, 20.908], [6.891, 8.786, 20.938], [3.256, 11.757, 20.934], [2.548, 2.847, 20.93], [2.782, 5.009, 21.723], [4.95, 7.979, 21.726], [7.121, 10.943, 21.732], [0.61, 2.022, 21.738], [6.775, 6.502, 22.162], [3.132, 9.456, 22.15], [2.422, 0.534, 22.173], [4.604, 3.516, 22.145], [6.529, 4.346, 22.983], [2.894, 7.321, 22.983], [5.073, 10.269, 22.953], [4.358, 1.357, 22.974], [4.644, 5.883, 23.228], [6.785, 8.817, 23.278], [3.173, 11.822, 23.246], [2.447, 2.876, 23.247], [2.312, 5.442, 24.125], [4.474, 8.412, 24.168], [6.662, 11.374, 24.122], [5.929, 2.473, 24.14], [6.217, 6.958, 24.497], [2.589, 9.923, 24.36], [1.845, 1.023, 24.476], [4.061, 3.99, 24.347]]}, "structure_relaxed_in_r2scan": {"lattice_angstrom": [[5.808, 0.0, 0.0], [2.884, 11.902, 0.0], [-2.296, -0.016, 40.486]], "species": ["Co", "Co", "Co", "Co", "Co", "Co", "Co", "Co", "Si", "Si", "Si", "Si", "Co", "Co", "Co", "Co", "Co", "Co", "Si", "Si", "Si", "Si", "Si", "O", "O", "Ga", "O", "Ga", "Ga", "Ga", "O", "O", "O", "O", "O", "O", "Ga", "O", "O", "O", "Ga", "Ga", "Ga", "O", "O", "Ga", "O", "O", "Ga", "Ga", "O", "Ga", "O", "Ga", "Ga", "Ga", "Ga", "O", "O", "O", "O", "O", "O", "Ga", "Ga", "Ga", "Ga", "O", "O", "O", "O", "O", "O", "Ga", "Ga", "Ga", "Ga", "O", "O", "O", "O", "O", "O", "Ga", "Ga", "Ga", "Ga", "O", "O", "O", "O", "O", "O", "Ga", "Ga", "Ga", "Ga", "O", "O", "O", "O", "O", "O", "Ga", "Ga", "Ga", "Ga", "O", "O", "O", "O", "O", "O", "Ga", "Ga", "Ga", "Ga", "O", "O", "O", "O", "O", "O", "Ga", "Ga", "Ga", "Ga", "O", "O", "O", "O", "O", "O", "Ga", "Ga", "Ga", "Ga", "O", "O", "O", "O", "O", "O", "Ga", "O", "Ga", "O", "Ga", "Ga", "O", "O", "O", "O", "Ga", "O", "Ga", "O", "O", "O", "Ga", "Ga", "O", "O", "O", "Ga", "Ga", "O", "O", "O", "O", "O", "Ga", "Ga", "Si", "Si", "Si", "Si", "Co", "Co", "Si", "Co", "Co", "Co", "Co", "Co", "Co", "Si", "Si", "Si", "Si", "Co", "Co", "Co", "Co", "Co", "Co", "Co", "Co", "Si", "Si", "Si", "Si", "Co", "Co", "Co", "Co", "Co", "Co", "Co", "Co", "Si", "Si", "Si", "Si", "Co", "Co", "Co", "Co", "Co", "Co", "Co", "Co", "Si", "Si", "Si", "Si", "Co", "Co", "Co", "Co", "Co", "Co", "Co", "Co", "Si", "Si", "Si", "Si", "Co", "Co", "Co", "Co", "Co", "Co", "Co", "Co", "Si", "Si", "Si", "Si", "Co", "Co", "Co", "Co", "Co", "Co", "Co", "Co", "Si", "Si", "Si", "Si"], "cartesian_positions_angstrom": [[6.83, 10.795, -15.197], [6.065, 1.824, -15.179], [4.649, 7.755, -15.101], [2.473, 4.816, -15.096], [6.467, 6.333, -14.807], [2.11, 0.372, -14.768], [4.257, 3.322, -14.755], [2.844, 9.266, -14.714], [3.006, 11.501, -14.036], [4.472, 5.53, -14.033], [2.335, 2.612, -13.978], [6.706, 8.46, -13.922], [6.353, 3.938, -13.815], [5.01, 9.899, -13.769], [4.133, 1.034, -13.486], [2.828, 6.926, -13.465], [7.241, 10.458, -12.816], [0.793, 1.523, -12.796], [7.012, 5.684, -12.757], [4.075, 8.452, -12.541], [4.855, 2.928, -12.494], [5.29, 11.632, -12.429], [8.466, 11.874, -11.609], [4.538, 3.728, -11.058], [4.21, 8.128, -10.904], [2.704, 6.859, -10.985], [4.25, 11.359, -10.898], [5.909, 5.051, -10.802], [1.31, 2.214, -10.642], [7.286, 9.73, -10.612], [1.637, 4.018, -10.406], [7.055, 7.882, -10.407], [4.578, 0.175, -10.35], [2.95, 6.028, -9.263], [2.772, 2.12, -9.104], [5.703, 5.873, -9.144], [4.301, 10.67, -9.161], [5.916, 9.799, -9.1], [2.693, 9.847, -9.049], [6.018, 2.106, -9.011], [5.757, 7.784, -9.078], [2.864, 4.141, -9.032], [4.4, 1.283, -8.976], [4.366, 11.821, -7.68], [4.16, 3.977, -7.613], [2.891, 7.047, -7.706], [4.504, 7.914, -7.626], [4.294, 0.089, -7.559], [5.769, 4.852, -7.623], [7.304, 10.046, -7.585], [7.098, 7.981, -7.539], [1.416, 1.867, -7.579], [1.579, 3.943, -7.51], [4.333, 10.842, -6.11], [4.362, 1.095, -6.047], [2.964, 4.105, -6.064], [5.709, 7.824, -6.085], [2.722, 9.967, -6.068], [5.981, 1.952, -6.066], [5.917, 9.846, -6.074], [2.767, 2.067, -6.065], [2.869, 6.035, -6.118], [5.816, 5.888, -6.085], [5.802, 4.873, -4.557], [2.89, 7.029, -4.557], [7.328, 10.013, -4.557], [1.364, 1.888, -4.557], [4.192, 3.996, -4.557], [4.5, 7.906, -4.557], [1.58, 3.888, -4.557], [7.111, 8.013, -4.557], [4.309, 0.045, -4.557], [4.382, 11.857, -4.557], [4.339, 10.824, -3.038], [4.352, 1.078, -3.038], [2.982, 4.062, -3.038], [5.709, 7.839, -3.038], [2.729, 9.947, -3.038], [5.962, 1.955, -3.038], [5.926, 9.839, -3.038], [2.766, 2.062, -3.038], [2.847, 5.996, -3.038], [5.844, 5.906, -3.038], [5.802, 4.873, -1.519], [2.89, 7.029, -1.519], [7.328, 10.013, -1.519], [1.364, 1.888, -1.519], [4.192, 3.996, -1.519], [4.5, 7.906, -1.519], [1.58, 3.888, -1.519], [7.111, 8.013, -1.519], [4.309, 0.045, -1.519], [4.382, 11.857, -1.519], [4.339, 10.824, 0.0], [4.352, 1.078, 0.0], [2.982, 4.062, 0.0], [5.709, 7.839, 0.0], [2.729, 9.947, 0.0], [5.962, 1.955, 0.0], [5.926, 9.839, 0.0], [2.766, 2.062, 0.0], [2.847, 5.996, 0.0], [5.844, 5.906, 0.0], [5.802, 4.873, 1.519], [2.89, 7.029, 1.519], [7.328, 10.013, 1.519], [1.364, 1.888, 1.519], [4.192, 3.996, 1.519], [4.5, 7.906, 1.519], [1.58, 3.888, 1.519], [7.111, 8.013, 1.519], [4.309, 0.045, 1.519], [4.382, 11.857, 1.519], [4.339, 10.824, 3.038], [4.352, 1.078, 3.038], [2.982, 4.062, 3.038], [5.709, 7.839, 3.038], [2.729, 9.947, 3.038], [5.962, 1.955, 3.038], [5.926, 9.839, 3.038], [2.766, 2.062, 3.038], [2.847, 5.996, 3.038], [5.844, 5.906, 3.038], [5.802, 4.873, 4.557], [2.89, 7.029, 4.557], [7.328, 10.013, 4.557], [1.364, 1.888, 4.557], [4.192, 3.996, 4.557], [4.5, 7.906, 4.557], [1.58, 3.888, 4.557], [7.111, 8.013, 4.557], [4.309, 0.045, 4.557], [4.382, 11.857, 4.557], [4.334, 10.8, 6.02], [4.354, 1.066, 6.114], [2.995, 4.073, 6.11], [5.718, 7.795, 6.088], [2.722, 9.945, 6.045], [5.962, 1.959, 6.078], [5.923, 9.835, 6.047], [2.772, 2.065, 6.08], [2.866, 6.002, 6.091], [5.839, 5.871, 6.092], [7.291, 9.994, 7.545], [7.105, 7.968, 7.517], [1.369, 1.898, 7.598], [4.414, 11.858, 7.502], [5.82, 4.853, 7.646], [2.894, 7.032, 7.644], [4.201, 3.99, 7.622], [4.503, 7.918, 7.597], [1.601, 3.884, 7.622], [4.347, 0.064, 7.659], [4.367, 10.619, 8.848], [2.755, 9.793, 8.942], [5.722, 7.808, 9.123], [5.967, 9.775, 9.028], [5.804, 5.915, 9.136], [6.009, 1.976, 9.162], [3.078, 4.118, 9.205], [4.396, 1.093, 9.222], [2.909, 6.036, 9.19], [2.807, 2.095, 9.167], [4.205, 11.723, 10.256], [7.56, 9.806, 10.556], [1.506, 1.909, 10.604], [7.033, 7.964, 10.511], [7.045, 11.832, 10.633], [4.349, 3.938, 10.622], [1.676, 4.085, 10.695], [4.368, 8.03, 10.663], [5.753, 5.115, 10.834], [2.742, 6.932, 10.84], [4.022, 11.208, 11.772], [2.161, 4.904, 12.264], [6.762, 11.714, 12.323], [4.326, 8.518, 12.303], [6.348, 6.639, 12.594], [4.158, 3.886, 12.629], [5.918, 2.366, 12.769], [2.557, 9.982, 12.744], [1.913, 1.028, 12.859], [5.153, 10.31, 13.388], [2.838, 7.206, 13.322], [6.397, 4.352, 13.697], [4.21, 1.456, 13.745], [4.705, 5.798, 13.914], [2.52, 2.896, 13.956], [6.969, 8.627, 13.903], [3.284, 11.756, 14.05], [4.952, 7.976, 14.53], [2.772, 5.016, 14.682], [7.11, 10.964, 14.739], [0.61, 2.008, 14.89], [3.15, 9.455, 15.038], [6.764, 6.496, 15.068], [4.572, 3.527, 15.147], [2.415, 0.509, 15.204], [6.53, 4.336, 15.987], [2.911, 7.288, 15.793], [5.076, 10.248, 15.892], [4.358, 1.34, 16.027], [4.646, 5.882, 16.219], [6.812, 8.816, 16.201], [3.164, 11.781, 16.312], [2.471, 2.884, 16.289], [2.306, 5.466, 17.098], [4.458, 8.388, 17.038], [6.632, 11.353, 17.142], [5.926, 2.483, 17.191], [6.209, 6.979, 17.421], [2.577, 9.902, 17.409], [1.857, 1.02, 17.461], [4.037, 4.028, 17.438], [5.985, 4.824, 18.28], [2.349, 7.769, 18.24], [4.507, 10.728, 18.262], [3.799, 1.832, 18.297], [4.164, 6.296, 18.624], [6.332, 9.255, 18.621], [5.616, 0.336, 18.669], [1.988, 3.329, 18.662], [2.219, 5.501, 19.455], [4.384, 8.464, 19.419], [6.558, 11.423, 19.476], [5.86, 2.506, 19.516], [6.287, 6.933, 19.779], [2.642, 9.888, 19.773], [1.938, 0.965, 19.793], [4.117, 3.95, 19.777], [6.468, 4.383, 20.669], [2.832, 7.35, 20.644], [4.995, 10.306, 20.652], [4.283, 1.383, 20.674], [4.721, 5.817, 20.95], [6.89, 8.778, 20.976], [3.255, 11.742, 20.971], [2.549, 2.828, 20.975], [2.787, 5.004, 21.79], [4.944, 7.98, 21.797], [7.117, 10.942, 21.797], [0.604, 2.016, 21.798], [6.767, 6.496, 22.167], [3.121, 9.454, 22.165], [2.416, 0.532, 22.178], [4.6, 3.513, 22.158], [6.524, 4.334, 23.024], [2.887, 7.305, 23.02], [5.067, 10.26, 22.996], [4.35, 1.35, 23.015], [4.653, 5.885, 23.307], [6.798, 8.813, 23.342], [3.182, 11.821, 23.31], [2.448, 2.87, 23.315], [2.292, 5.432, 24.174], [4.457, 8.416, 24.209], [6.662, 11.369, 24.165], [5.91, 2.469, 24.189], [6.212, 6.976, 24.584], [2.594, 9.929, 24.448], [1.836, 1.029, 24.556], [4.051, 3.994, 24.414]]}}], "notes_on_the_results": {"notes": ["the relaxation of cells 1 and 2 stopped before it had settled, so those values aren't a fully relaxed interface's", "the search could add or remove atoms at the chemical potentials given, as if from a reservoir, and the interface energy includes what that gained; had the two crystals been their only source, with pure elements left over, the same cells would give 2.16 J/m², or less if those elements reacted in turn", "the valence edge is the highest level on the k-mesh, without spin–orbit coupling, so the gap and the hole barrier may be a little over this method's converged values"]}, "run_times": ["structure search with the learned potential PET-MAD, 2 runs (237 to 262 atoms): 1,249 to 1,455 s each on 16 vCPUs (AMD EPYC).", "r²SCAN relaxation, 2 runs (237 to 262 atoms): 13,005 to 18,990 s each on 16 vCPUs (Intel Xeon).", "r²SCAN single point, 2 runs (237 to 262 atoms): 7,171 to 10,885 s each on 60 vCPUs (Intel Xeon)."]}